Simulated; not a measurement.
{"formula": "RhIrZn4Ge2", "space_group": "P-6m2", "property": "orbital make-up of the electronic states", "method": {"name": "r²SCAN, with Löwdin's projections of the states", "program": "our DFT code", "known_error": "In our tests on 61 crystals, our DFT code and VASP agreed within 0.05 eV on a centre and 1 point on a share nine times in ten, but another choice of orbitals often changes a share by 10 to 60% of itself, and typically moves a centre by 0.1 eV, or by 0.3 for an early metal's d and 0.7 for a metal's p."}, "notes": ["Our DFT code projects the states on free atoms' orbitals, made orthogonal by Löwdin's method, and our own script averages over energy, so counts and shares are approximate.", "A shell's centre is the mean energy of the middle 80% of its filled states, over all its element's atoms, and its marks are the means around their 10% and 90% points. Its count includes its share of the bonds, so a formally empty shell has one too.", "In our tests against measurement (in arXiv:1505.05245 and arXiv:2007.11150), r²SCAN put the d states of Zn and Cd 1.6 to 3.2 eV too high.", "Energies are from the Fermi level, and states are counted down to −12 eV, or −17 for Zn 3d, Ge 4s and Ge 4p. A shell may have gaps between its marks, so its centre is a mean and needn't be a level. Weight in a distant band can pull a mark far out, and the centre too.", "Densities of states are of both spins, and are converged to about 5%, except beside narrow peaks and in dips. Those at the Fermi level are averaged over about 0.1 eV, so beside a steep edge they take in its tail.", "The rest of the states lies in shells that aren't named, such as most elements' outer s, or in no orbital, as between the atoms. Most metals' empty p shells aren't projected on, so their neighbours' counts and shares take in part of that weight.", "These states are calculated without spin–orbit coupling, which would split Ir 5d."], "values": {"filled_shells": {"Rh 4d": {"electrons_per_atom": 8.6, "centre_eV": -3.1, "lower_mark_eV": -5.7, "upper_mark_eV": -1.4}, "Ir 5d": {"electrons_per_atom": 8.3, "centre_eV": -3.37, "lower_mark_eV": -6.2, "upper_mark_eV": -1.4}, "Zn 3d": {"electrons_per_atom": 10.0, "centre_eV": -7.52, "lower_mark_eV": -7.9, "upper_mark_eV": -6.9}, "Ge 4s": {"electrons_per_atom": 1.5, "centre_eV": -9.5, "lower_mark_eV": -11.3, "upper_mark_eV": -4.0}, "Ge 4p": {"electrons_per_atom": 3.3, "centre_eV": -4.1, "lower_mark_eV": -7.6, "upper_mark_eV": -0.7}}, "states_at_the_fermi_level_per_eV_per_atom": 0.18, "mean_states_per_eV_per_atom_in_ranges_from_the_fermi_level": {"−1.5 to 0 eV": 0.39, "−0.3 to 0 eV": 0.21, "0 to 0.3 eV": 0.16, "0 to 1.5 eV": 0.19}, "shares_at_the_fermi_level_percent": {"Ge 4p": 37, "Rh 4d": 18, "Ir 5d": 17, "Ge 4s": 5, "Zn 3d": 2, "the rest": 21}, "states_at_the_fermi_level_per_eV_per_atom_of_its_element": {"Rh 4d": 0.25, "Ir 5d": 0.24, "Zn 3d": 0.006, "Ge 4s": 0.037, "Ge 4p": 0.26}}, "structure": {"cell": {"a": 4.144, "c": 8.225}, "sites": [["Rh", "1a", 0, 0, 0], ["Ir", "1d", "1/3", "2/3", 0.5], ["Zn", "2g", 0, 0, 0.319], ["Zn", "2h", "1/3", "2/3", 0.1777], ["Ge", "1e", "2/3", "1/3", 0], ["Ge", "1f", "2/3", "1/3", 0.5]], "relaxed_in": "r²SCAN", "starting_structure": "a calculated one from the Open Quantum Materials Database"}, "ground_state": {"method": "r²SCAN", "program": "our DFT code", "energy_above_hull_meV_per_atom": 15, "magnetic_order": "none"}, "notes_on_the_results": {"notes": ["Within 1.5 eV of the Fermi level the density of states, per eV and atom and averaged over about 0.1 eV, is highest (0.52) at −0.70 eV. Within 1.5 eV of the Fermi level it is lowest (0.14) at +0.50 eV."]}, "run_times": {"this_property": ["Our DFT code, r²SCAN single point with density of states (8 atoms, 500 k-points, 2,592-point k-mesh for the density of states): 65 s on 4 vCPUs (AMD EPYC)."]}}